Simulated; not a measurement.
{"step": "HCOOH* → HCOO* + H*", "covered_by": "(CH3)3CN*, 5 in the cell, or 3.0 a nm²", "face": "Mo(321)", "about": "Part of a network of reactions for the thermal atomic layer deposition of Mo on itself. The slab was cut from the crystal at rev-vdW-DF2's lattice (a = 3.149 Å), and is 8.2 Å thick, with its lowest 45% of atoms held. It has narrow (110) terraces, between close-packed steps. In rev-vdW-DF2's tests of this slab with Cl, CO and an adatom, a finer k-mesh than the energies' moved an energy of adsorption by up to 0.02 eV (0.9%), a wider cell (where the site was the same) by 0.010 eV (0.5%), and more held layers by 0.007 eV (0.4%), where the percentages are of those energies' mean size.", "method": "Plane-wave PAW DFT in our DFT code. rev-vdW-DF2 made the structures and vibrations, from starts that learned potentials proposed, and r²SCAN+rVV10, optB88-vdW and RPBE are single points on those structures. optB88-vdW is close kin to rev-vdW-DF2, so their agreement shows little. RPBE has no dispersion, so it binds large fragments too weakly, to the slab and to each other. A star marks what is adsorbed. Energies are electronic, with no zero-point energy unless they say so. PET-MAD ran with D3 dispersion. The slab is Mo99, with its lowest 45 atoms held, in a cell of 1.67 nm² by 25 Å, with a dipole correction. Its k-mesh is 2×2 shifted for structures and 2×2 shifted for energies, which are extrapolated from a Gaussian smearing of 0.2 eV. Each energy had a search for lower electronic states. rev-vdW-DF2's also tested for a magnet, and the other methods have spin only where it found one. In a bond or a structure the slab's atoms are marked (s) and the layer's (l), and z is from the slab's highest atom under the layer alone. Atoms count as bonded within 1.22 times the sum of their covalent radii plus 0.1 Å, and hollows of different stacking aren't told apart. Wavenumbers are with the slab held still, so by the reduced mass the stretch of a bond to one of its atoms is too low, by up to about half where that atom is much the lighter. The layer is held still too, so the stretch of a heavy atom's bond to one of its light atoms can be several times too low. The layer's copies are spectators, and whatever the equation names is added to them. Every structure has that same count, which stay whole on the slab but are arranged anew, and its energy is taken against the layer alone, as its own search arranged it, which needn't be the lowest way. What is added can squeeze the spectators into the rest of a small cell, which can cost more than on a wide face at this coverage. Only a metal atom that is added, bare or in a complex, may bond to spectators, and not if one of its ligands is their like. Any other bond to one counts as another species, and so as another step. Whether such a layer would form, or last at a process's temperature, isn't tested here. Each reactant and product is at its lowest found, in a cell of its own with the whole layer.", "the_layer_alone_in_rev-vdW-DF2": {"copies_by_their_bonds": {"N to 3 Mo": 4, "N to 2 Mo": 1}}, "search": "The learned potential PET-MAD began 18 scans and 40 guesses with the bonds half made, tried tops in 64 further arrangements of the spectators, and refined the lowest. DFT tried 3 of its lowest paths, and a lower one may exist. Moves between sites, of the spectators too, are taken to be faster than the step.", "known_errors": ["Against 15 barriers of small molecules on Ru, Rh, Ir and NiAl, derived from measurements (three are those of functionals that match molecular beams, one of them RPBE), the mean absolute error was 0.41 eV (46% of the mean size) in rev-vdW-DF2, 0.50 (55%) in r²SCAN+rVV10, 0.35 (39%) in optB88-vdW and 0.16 (18%) in RPBE. On average rev-vdW-DF2 put the 7 from the gas 0.56 eV (77%) too low, the 5 splittings on the surface 0.29 eV (31%) too low and the 3 recombinations 0.28 eV (22%) too high. In rev-vdW-DF2, 29 differences between them of over 0.2 eV (0.87 on average) were 58% off, and 86% had the right sign. So rev-vdW-DF2 missed our pass mark (0.2 eV and 25%, with differences under 50% off and 85% right in sign). RPBE met it. Trends between faces are barely tested. No measured case had a halogen, a precursor or a large ligand, or was on Mo or a silicide.", "That check is of clean faces. Among spectators only two values were checked, water's binding among O on Ru and CO's barrier to burning among O on Rh (with 0.44 of a layer, against the measured 0.5), and the mean absolute error was 0.18 eV (20% of the mean size) in rev-vdW-DF2, 0.33 (37%) in r²SCAN+rVV10, 0.18 (21%) in optB88-vdW and 0.27 (30%) in RPBE. These are too few for a pass.", "A lower arrangement may exist. A fragment that is no step's reactant has seldom had such a start.", "Of 161 random states and tops on covered faces, a search twice as long from another seed found one lower by over 0.1 eV for 29 (18%), by 1.12 eV at most, and only a higher one for 25. It found one for 1 of the 2 that had none.", "In 14 random cases with no spin in the narrower cells, VASP's r²SCAN+rVV10 gave the saddles' heights over their two ends within 0.008 eV of this program's on average (1.0% of their mean size), and 0.04 eV at worst."], "outcome": "The top is a saddle that was converged on DFT's forces, with a negative curvature along its mode. DFT relaxations from its two sides gave the structures before and after it. Those could stop at 0.05 eV/Å, so either may be a shelf and no true minimum.", "top_above_the_reactants_eV": {"covered": {"rev-vdW-DF2": 0.43, "r²SCAN+rVV10": 0.45, "optB88-vdW": 0.59, "RPBE": 0.82, "range": "0.39 eV, 68% of their mean size (0.16 eV without RPBE)"}, "clean": {"rev-vdW-DF2": 0.6, "r²SCAN+rVV10": 0.63, "optB88-vdW": 0.69, "RPBE": 1.07}}, "top_above_the_free_molecule_eV": {"covered": {"rev-vdW-DF2": -0.98, "r²SCAN+rVV10": -1.24, "optB88-vdW": -0.88, "RPBE": 0.84, "range": "2.08 eV, 211% of their mean size (0.36 eV without RPBE)", "signs": "differ, but only by RPBE's"}, "clean": {"rev-vdW-DF2": -1.16, "r²SCAN+rVV10": -1.42, "optB88-vdW": -1.07, "RPBE": 0.0}}, "top_above_the_products_eV": {"covered": {"rev-vdW-DF2": 2.13, "r²SCAN+rVV10": 2.21, "optB88-vdW": 2.39, "RPBE": 2.65, "range": "0.52 eV, 22% of their mean size (0.26 eV without RPBE)"}, "clean": {"rev-vdW-DF2": 2.0, "r²SCAN+rVV10": 2.12, "optB88-vdW": 2.18, "RPBE": 2.55}}, "reaction_energy_eV": {"covered": {"rev-vdW-DF2": -1.7, "r²SCAN+rVV10": -1.76, "optB88-vdW": -1.8, "RPBE": -1.83, "range": "0.13 eV, 7% of their mean size (0.10 eV without RPBE)", "signs": "agree"}, "clean": {"rev-vdW-DF2": -1.4, "r²SCAN+rVV10": -1.49, "optB88-vdW": -1.49, "RPBE": -1.48}}, "rise_of_the_top_from_the_clean_face_eV": {"rev-vdW-DF2": 0.18, "r²SCAN+rVV10": 0.18, "optB88-vdW": 0.2, "RPBE": 0.84, "range": "0.66 eV, 189% of their mean size (0.02 eV without RPBE)", "signs": "agree"}, "rates": {"about": "By transition-state theory, at kT/h over the highest in free energy of the top and the two sides, with no tunnelling, diffusion or count of equivalent paths. Where two fragments meet, a constant is per site, and is to be multiplied by both coverages. The adsorbate's atoms vibrate harmonically on a rigid slab, with imaginary modes and those under 50 cm⁻¹ raised to that, which understates the entropy of what is loosely bound. They leave out the layer's own vibrations and the entropy of its arrangements.", "°C": [200, 300, 400], "forward": {"rev-vdW-DF2_zero_point_change_to_the_top_eV": -0.22, "rev-vdW-DF2_prefactor_over_the_top_at_300_°C_per_s": "8.1e+12", "log10_rate_constant_per_s": {"rev-vdW-DF2": [10.6, 11.0, 11.4], "r²SCAN+rVV10": [10.3, 10.8, 11.2], "optB88-vdW": [8.8, 9.6, 10.1], "RPBE": [6.4, 7.6, 8.4], "range": [4.2, 3.4, 3.0], "range_without_RPBE": [1.8, 1.4, 1.3]}}, "backward": {"rev-vdW-DF2_zero_point_change_to_the_top_eV": -0.14, "rev-vdW-DF2_prefactor_over_the_top_at_300_°C_per_s": "2.6e+12", "log10_rate_constant_per_s": {"rev-vdW-DF2": [-8.8, -5.0, -2.4], "r²SCAN+rVV10": [-9.7, -5.8, -3.0], "optB88-vdW": [-11.6, -7.4, -4.4], "RPBE": [-14.4, -9.7, -6.3], "range": [5.6, 4.7, 3.9], "range_without_RPBE": [2.8, 2.4, 2.0]}}, "from_the_gas": {"about": "Of an ideal gas that is trapped at every collision, and then either leaves or takes this step, on 15 sites a nm². It assumes a free way to where the path begins, which may be a ready hole in the layer, so the real chance may be orders of magnitude lower.", "collisions_per_site_and_s_at_10_Pa": [12000.0, 11000.0, 10000.0], "log10_chance_per_collision_if_the_way_in_is_free": {"rev-vdW-DF2": [0.0, 0.0, 0.0], "r²SCAN+rVV10": [0.0, 0.0, 0.0], "optB88-vdW": [0.0, 0.0, 0.0], "RPBE": [-11.9, -10.6, -9.6], "range": [11.9, 10.6, 9.6], "range_without_RPBE": [0.0, 0.0, 0.0]}}}, "in_rev-vdW-DF2": {"apart": {"HCOOH*": "O to 3 Mo; C to 2 Mo; O to 1 Mo", "H*": "H to 2 Mo", "HCOO*": "O to 1 Mo (×2)"}, "along_the_path": {"before": {"eV_against_the_top_on_the_structures_mesh": -0.27, "parting_O4–H5_Å": 1.01, "bonded": "O to 3 Mo; C to 3 Mo; O to 1 Mo"}, "top": {"eV_against_the_top_on_the_structures_mesh": 0.0, "parting_O4–H5_Å": 1.28, "bonded": "O to 3 Mo; C to 3 Mo; O to 1 Mo; H to 1 Mo"}, "after": {"eV_against_the_top_on_the_structures_mesh": -1.44, "parting_O4–H5_Å": 3.68, "bonded": "O to 3 Mo; C to 3 Mo; O to 1 Mo; H to 3 Mo"}}, "at_the_top": {"bonds_to_the_slab_Å": {"O1–Mo(s)": [2.13, 2.22, 2.29], "C2–Mo(s)": [2.37, 2.47, 2.48], "O4–Mo(s)": [2.25], "H5–Mo(s)": [2.14]}, "own_bonds_Å": {"O1–C2": 1.43, "C2–H3": 1.12, "C2–O4": 1.38}, "bader_charge_e": -1.31, "bader_charges_e": {"O1": -1.11, "C2": 0.63, "H3": 0.03, "O4": -1.02, "H5": 0.16}, "work_function_eV": {"the_layer_alone": 3.45, "with_it": 3.43}, "wavenumbers_cm-1": "1367i 175 226 253 292 331 396 576 719 725 1012 1030 1094 1177 2698", "to_the_nearest_spectators_Å": ["O4–H(l) 2.40", "H3–H(l) 2.44", "O4–H(l) 2.49"], "structure_Å": "O1 0.00 0.00 0.28; C2 0.55 -1.21 0.81; H3 1.38 -0.92 1.51; O4 -0.40 -1.97 1.45; H5 -1.24 -2.28 0.54; Mo(s) 0.34 -1.16 -1.66; Mo(s) -1.73 0.50 -0.87; Mo(s) 0.73 1.76 -0.86; Mo(s) 0.47 -3.42 -0.04; Mo(s) 2.71 -2.05 -0.06; H(l) 0.57 -3.47 3.06; H(l) 2.69 -2.38 2.96; H(l) -1.80 0.00 2.02"}}, "notes": ["Some of the clean face's values are from a cell of another width."], "doubts": ["The barrier to getting through the layer from the gas has no estimate here, and may be what limits this step."], "notes_on_the_results": {"doubts": ["The top is taken against the reactant's rearranged layer too."]}, "run_times": ["a search for a fragment's layers with the learned potential PET-MAD (225 atoms): 6,111 s on 16 vCPUs (AMD EPYC).", "anneals by molecular dynamics, and relaxations with a learned potential, and not DFT (169 atoms): 160 s on one shared H100.", "relaxations with a learned potential, and not DFT (169 atoms): 2 s on one shared H100.", "rev-vdW-DF2 relaxation of a slab in our DFT code, 5 runs (169 atoms): 235 to 393 s each on 16 vCPUs (AMD EPYC).", "rev-vdW-DF2 single point on a slab in our DFT code, with a search for lower electronic states, 4 runs (169 to 174 atoms): 108 to 1,796 s each on 16 vCPUs (AMD EPYC, Intel Xeon).", "a search for a fragment's poses with the learned potential PET-MAD (104 atoms): 499 s on 16 vCPUs (Intel Xeon).", "a search for a step's saddles with the learned potential PET-MAD, 2 runs (104 to 174 atoms): 1,308 to 3,828 s each on 16 vCPUs (AMD EPYC, Intel Xeon).", "a search for a fragment's poses among spectators with the learned potential PET-MAD (174 atoms): 1,106 s on 16 vCPUs (AMD EPYC).", "rev-vdW-DF2 search for a saddle and its ends in our DFT code, with the learned potential PET-MAD choosing the steps (174 atoms): 5,209 s on 16 vCPUs (AMD EPYC).", "r²SCAN+rVV10 single point on a slab in our DFT code, with a search for lower electronic states, 2 runs (169 to 174 atoms): 337 to 496 s each on 16 vCPUs (AMD EPYC, Intel Xeon).", "optB88-vdW single point on a slab in our DFT code, with a search for lower electronic states, 2 runs (169 to 174 atoms): 87 to 104 s each on 16 vCPUs (AMD EPYC, Intel Xeon).", "RPBE single point on a slab in our DFT code, with a search for lower electronic states, 2 runs (169 to 174 atoms): 79 to 209 s each on 16 vCPUs (AMD EPYC, Intel Xeon).", "rev-vdW-DF2 force constants of an adsorbate by finite differences in our DFT code (174 atoms): 1,332 s on 16 vCPUs (AMD EPYC)."]}